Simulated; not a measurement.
{"title": "an adsorbed Al atom taking Br from the terrace, and leaving as AlBr, on NiAl(110) with 1 Br on the cell's terrace", "sort": "a metal adatom's uptake of a ligand, and its desorption", "process": "chemical etching, by neutral molecules or atoms in a vacuum, with no ions, light or solvent", "equation": "*Al + *Br → AlBr(g)", "notation": "A star marks an atom or group that is bound to the metal, and (g) one molecule in the gas. The adatom is written with every ligand that touches it, whether or not that also touches the terrace.", "surface": "NiAl(110), with one Al adatom as *Al, and 1 further Br on the terrace in each cell (1.1 per nm²). A learned potential relaxed 168 arrangements, and DFT 3 of the lowest that have just those ligands on the adatom, a further Br near it and a whole terrace. The lowest that kept those ligands and the terrace in DFT is used, and another form may be lower.", "series": [{"series": "A metal's adatom takes a ligand from the terrace and desorbs (the element that it takes: Br; the atoms of that element that it already has: 0; its other ligands, which are O atoms: 0; the atoms of that element on the cell's terrace: 1)", "what_changes": "the metal and its face", "here": "Al on NiAl(110)"}, {"series": "A metal's adatom takes a ligand from the terrace and desorbs (the metal and its face: Al on NiAl(110); the atoms of that element that it already has: 0; its other ligands, which are O atoms: 0; the atoms of that element on the cell's terrace: 1)", "what_changes": "the element that it takes", "here": "Br"}, {"series": "A metal's adatom takes a ligand from the terrace and desorbs (the metal and its face: Al on NiAl(110); the element that it takes: Br; its other ligands, which are O atoms: 0; the atoms of that element on the cell's terrace: 1)", "what_changes": "the atoms of that element that it already has", "here": 0}], "method": {"slab": "The slab was cut from the bulk crystal, with 4 atomic layers. The lowest 2 are held at the bulk's places. For this record DFT relaxed all but the 32 held atoms of the slab's 66 (Al₃₃Ni₃₂Br), in a periodic cell of 11.43 by 9.90 Å at 125° (0.92 nm²) that is 22.5 Å high.", "dft": "Plane-wave PAW DFT, with a cutoff of 510 eV (around which the plane waves fade out), a 3×3 mesh of k-points centred on Γ, Gaussian smearing of 0.2 eV and a dipole correction. Each gas is one molecule in a box, at the same cutoff. Structures were converged on r²SCAN+rVV10's own forces, to 0.03 eV/Å unless a doubt says otherwise, by our optimiser, in which a learned potential only chooses the next point. Each energy is then a single point with a search for lower electronic states, magnetic ones included. The values in rev-vdW-DF2 and RPBE are such single points on r²SCAN+rVV10's structures, and not those methods' own minima or saddles. RPBE has no dispersion term, so can put a state that dispersion binds, as it does a large adsorbed molecule, far too high.", "search": "Paths were searched with the potential PET-MAD (PET-MAD-S 1.6, learned from r²SCAN without spin), with D3(BJ) added. From 2 choices of reacting atoms it relaxed 94 poses with the bonds half made, tried to climb from 1 of them to saddles, and drove the bonds from 10 other starts, and found 11 paths, repeats included. The choices were of these sorts: with Br pulled along the terrace; with Br pulled off the terrace. 6 of the lowest paths were then tried in DFT. The record gives the lowest, preferring those without side reactions. Each saddle has a negative curvature in DFT, and was followed down on both sides. A lower path, or another reaction altogether, may exist. Beside those counts, a second search from 21 new starts, with another learned potential, offered DFT two further paths. The path leaves out a move of over 1 Å on the terrace. So a learned potential tried 99 hops, turns and uptakes, in search of a whole route, with any minima that the terrace's symmetry or an exchange of like atoms relates taken as one. DFT sized 1 route, by a few steps of relaxation at new minima, and across the proposed modes of new saddles.", "zero_point_terms": "They are harmonic, from the vibrations of 9 atoms at and around the reacting bonds, with all the others held."}, "known_errors": ["This sort of step hasn't been checked against measurements. In a related check of 14 measured bonds of H, O, Cl and I atoms to metals, r²SCAN+rVV10 overbound by a mean 12% (28% in the four with a halogen), where RPBE erred by 5%.", "In 25 such steps whose site and path were searched again, from other seeds and harder, the barrier moved by a mean 0.09 eV (16%). It fell by 0.1 to 0.2 eV in four, and rose by 0.1 to 0.5 eV in six. ", "Energies are electronic ones, extrapolated to no smearing, with no zero-point, thermal or entropy terms and no spin–orbit coupling. They hold for this slab and coverage, and the slab's size wasn't varied for this case.", "The adatom stands for one that a step edge, an ion or earlier etching has supplied, and the cost of making it isn't included. Real metals often etch through a thicker reacted layer, or as dimers and trimers, which weren't calculated."], "reacting_bonds": {"mechanism_searched": "The adatom binds one more Br, which may also stay bound to the terrace. The path ends at the adsorbed AlBr, if that has a minimum, and the desorption is then given only as an energy.", "bonds_to_form": ["Al65–Br66"], "bonds_free_to_break_or_stay": ["Al57–Br66", "Ni52–Br66", "Ni54–Br66"]}, "outcome": "One saddle was found on the path. The step's largest rise is from the path's end to the products apart. The barrier counts from before a move of 2.8 Å to the path's start, whose own saddle wasn't located. At the path's end the new ligand is clear of the terrace.", "values": [{"quantity": "barrier", "definition": "The energy of the saddle less that of the surface before the step. The path itself starts 0.03 eV above the latter, and no saddle between those two was converged.", "eV": {"r²SCAN+rVV10": 0.14, "rev-vdW-DF2": 0.05, "RPBE": 0.01}, "agreement": "The slab's 2 methods with dispersion span 0.09 eV, or 64% of r²SCAN+rVV10's value.", "zero_point_term_to_add_eV": {"r²SCAN+rVV10": 0.0}}, {"quantity": "reverse barrier", "definition": "The energy of the saddle less that of the path's end.", "eV": {"r²SCAN+rVV10": 1.14, "rev-vdW-DF2": 0.97, "RPBE": 1.31}, "agreement": "The slab's 2 methods with dispersion span 0.17 eV, or 15% of r²SCAN+rVV10's value.", "zero_point_term_to_add_eV": {"r²SCAN+rVV10": -0.02}}, {"quantity": "largest rise", "definition": "Each method's own largest rise from one state to a later one, between the reactants and the products, among the states that it calculated. In r²SCAN+rVV10 it's from the path's end to the products apart.", "eV": {"r²SCAN+rVV10": 2.88, "rev-vdW-DF2": 2.33, "RPBE": 1.97}, "agreement": "The slab's 2 methods with dispersion span 0.55 eV, or 19% of r²SCAN+rVV10's value.", "zero_point_term_to_add_eV": {"r²SCAN+rVV10": -0.04}}, {"quantity": "reaction energy", "definition": "The energy of the products apart less that of the surface before the step. It's negative where the step releases energy. The surface after was relaxed from this path's end, and may not be in its lowest form.", "eV": {"r²SCAN+rVV10": 1.89, "rev-vdW-DF2": 1.41, "RPBE": 0.67}, "agreement": "The slab's 2 methods with dispersion agree on the sign, and span 0.48 eV, or 25% of r²SCAN+rVV10's value. RPBE, without dispersion, has the same sign as r²SCAN+rVV10.", "zero_point_term_to_add_eV": {"r²SCAN+rVV10": -0.03}}, {"quantity": "reaction energy before anything leaves", "definition": "The energy of the path's end less that of the surface before the step. The path's end may not be the adsorbed product's lowest form.", "eV": {"r²SCAN+rVV10": -1.0, "rev-vdW-DF2": -0.92, "RPBE": -1.3}, "agreement": "The slab's 2 methods with dispersion agree on the sign, and span 0.08 eV, or 8% of r²SCAN+rVV10's value. RPBE, without dispersion, has the same sign as r²SCAN+rVV10.", "zero_point_term_to_add_eV": {"r²SCAN+rVV10": 0.01}}, {"quantity": "desorption energy of what leaves", "definition": "The energy of the products apart less that of the path's end. It includes the surface's relaxation afterwards, and no barrier to it was searched for. The path's end may not be the adsorbed product's lowest form.", "eV": {"r²SCAN+rVV10": 2.88, "rev-vdW-DF2": 2.33, "RPBE": 1.97}, "agreement": "The slab's 2 methods with dispersion agree on the sign, and span 0.55 eV, or 19% of r²SCAN+rVV10's value. RPBE, without dispersion, has the same sign as r²SCAN+rVV10.", "zero_point_term_to_add_eV": {"r²SCAN+rVV10": -0.04}}], "rate_constants": {"about": "log₁₀ of rates in s⁻¹ over one saddle at one site, by harmonic transition-state theory. Each takes its method's energies, and r²SCAN+rVV10's quantum vibrations of the atoms that the zero-point terms cover, with those under 50 cm⁻¹ raised to that. The spread is that of the methods with dispersion. It isn't the whole error, since tunnelling, other paths, anharmonic motion and the other atoms' entropy are left out. None is given where a barrier is too low for the theory, or from a molecule that the method binds by under 3kT. They haven't been checked against measurements, and aren't rates of growth or etching.", "tables": [{"of": "From the surface before the step over the saddle. The products lie above this saddle, so the whole step can be far slower.", "rates": [{"celsius": 25, "log10_per_second": {"r²SCAN+rVV10": 9.9, "rev-vdW-DF2": 11.4, "RPBE": null}, "spread_in_decades": 1.5}, {"celsius": 250, "log10_per_second": {"r²SCAN+rVV10": 10.9, "rev-vdW-DF2": 11.8, "RPBE": null}, "spread_in_decades": 0.9}, {"celsius": 600, "log10_per_second": {"r²SCAN+rVV10": 11.5, "rev-vdW-DF2": 12.0, "RPBE": null}, "spread_in_decades": 0.5}]}, {"of": "Backwards from the path's end over the saddle.", "rates": [{"celsius": 25, "log10_per_second": {"r²SCAN+rVV10": -6.5, "rev-vdW-DF2": -3.7, "RPBE": -9.4}, "spread_in_decades": 2.8}, {"celsius": 250, "log10_per_second": {"r²SCAN+rVV10": 1.7, "rev-vdW-DF2": 3.3, "RPBE": 0.1}, "spread_in_decades": 1.6}, {"celsius": 600, "log10_per_second": {"r²SCAN+rVV10": 6.1, "rev-vdW-DF2": 7.1, "RPBE": 5.1}, "spread_in_decades": 1.0}]}]}, "notes": ["A separate search found no form of the adsorbed product that lies more than 0.05 eV below the path's end in r²SCAN+rVV10."], "states": {"about": "All of these are r²SCAN+rVV10's, unless a key names another method. An atom's number is its place in the cell, and a bonded neighbour is any atom within about 1.3 times the sum of the covalent radii, which at a saddle can be a mere contact. Energies count from the surface before the step, with any arriving gas far away. An imaginary wavenumber is from DFT's curvature along a direction that the optimiser's model gave, so its size is a lower limit. Atoms' moments are Hirshfeld's. Where a molecule has no bound empty level, its LUMO is a state of its box. A d band's centre is taken from 10 eV below the Fermi level to 5 eV above. The dipole is the whole cell's, and is positive where its positive end is on top.", "in_order": [{"state": "the surface before the step", "is": "a minimum", "energy_eV": 0.0, "lengths_Å": {"Al65–Br66": 4.59, "Al57–Br66": 2.55, "Ni52–Br66": 2.54, "Ni54–Br66": 2.54}, "bonded_neighbours_Å": {"Ni52": "Al42 2.40, Al44 2.41, Al58 2.47, Al63 2.48, Al60 2.50, Al57 2.59, Br66 2.54, Ni37 2.76", "Ni54": "Al46 2.40, Al44 2.41, Al62 2.44, Al59 2.51, Al60 2.53, Al57 2.55, Br66 2.54, Ni38 2.78", "Al57": "Ni49 2.41, Ni51 2.42, Ni36 2.51, Ni38 2.51, Ni54 2.55, Ni52 2.59, Br66 2.55, Al41 2.85, Al63 2.89, Al59 2.90, Al44 2.97", "Al65": "Ni49 2.34, Ni55 2.34, Al63 2.77, Al62 2.77", "Br66": "Ni54 2.54, Ni52 2.54, Al57 2.55"}, "bader_charges_e": {"Ni52": -1.51, "Ni54": -1.52, "Al57": 1.77, "Al65": 0.83, "Br66": -0.62}, "moments_muB": {"cell": 0.36, "Ni52": 0.0, "Ni54": 0.0, "Al57": 0.0, "Al65": 0.33, "Br66": 0.0}, "work_function_eV": 4.53, "d_band_centres_from_the_fermi_level_eV": {"Ni52": -1.89, "Ni54": -1.89}, "dipole_e_Å": 0.26}, {"state": "the path's start", "is": "a minimum", "energy_eV": 0.03, "lengths_Å": {"Al65–Br66": 3.75, "Al57–Br66": 2.59, "Ni52–Br66": 2.53, "Ni54–Br66": 2.54}, "other_bonds_since_the_reactants": "Ni51–Al65, Al57–Al65 and Al64–Al65 formed, and Ni55–Al65, Al62–Al65 and Al63–Al65 parted"}, {"state": "the saddle", "is": "a saddle", "energy_eV": 0.14, "lengths_Å": {"Al65–Br66": 3.05, "Al57–Br66": 2.53, "Ni52–Br66": 2.65, "Ni54–Br66": 3.29}, "angles_deg": {"Al57–Br66–Al65": 58, "Ni52–Br66–Al65": 108, "Ni54–Br66–Al65": 97}, "imaginary_wavenumber_per_cm": 55, "bonded_neighbours_Å": {"Ni52": "Al42 2.41, Al44 2.44, Al58 2.46, Al57 2.48, Al60 2.51, Al63 2.52, Br66 2.65", "Ni54": "Al46 2.33, Al44 2.40, Al62 2.43, Al59 2.48, Al57 2.50, Al60 2.53, Ni56 2.76, Ni39 2.76, Ni38 2.77", "Al57": "Ni38 2.46, Ni36 2.47, Ni51 2.47, Ni52 2.48, Ni54 2.50, Ni49 2.54, Br66 2.53, Al65 2.74, Al44 2.82, Al59 2.84, Al41 2.86, Al63 2.93", "Al65": "Ni49 2.35, Ni51 2.38, Al57 2.74, Al64 2.82", "Br66": "Al57 2.53, Ni52 2.65"}, "bader_charges_e": {"Ni52": -1.51, "Ni54": -1.8, "Al57": 1.85, "Al65": 0.97, "Br66": -0.68}, "moments_muB": {"cell": 0.35, "Ni52": 0.0, "Ni54": 0.0, "Al57": 0.01, "Al65": 0.33, "Br66": 0.01}, "work_function_eV": 4.65, "dipole_e_Å": 0.2, "other_bonds_since_the_reactants": "Ni51–Al65 and Al64–Al65 formed, and Ni55–Al65, Al62–Al65 and Al63–Al65 parted"}, {"state": "the path's end", "is": "a minimum", "energy_eV": -1.0, "lengths_Å": {"Al65–Br66": 2.24, "Al57–Br66": 4.52, "Ni52–Br66": 5.96, "Ni54–Br66": 5.96}, "bonded_neighbours_Å": {"Ni52": "Al42 2.37, Al44 2.39, Al57 2.44, Al58 2.46, Al60 2.48, Al63 2.49, Ni37 2.77", "Ni54": "Al46 2.37, Al44 2.39, Al57 2.44, Al62 2.46, Al60 2.48, Al59 2.49, Ni39 2.77", "Al57": "Ni54 2.44, Ni52 2.44, Ni36 2.51, Ni38 2.51, Ni49 2.53, Ni51 2.53, Al65 2.77, Al44 2.82, Al63 2.84, Al59 2.84, Al41 2.94", "Al65": "Br66 2.24, Ni51 2.33, Ni49 2.33, Al64 2.77, Al57 2.77", "Br66": "Al65 2.24"}, "bader_charges_e": {"Ni52": -1.86, "Ni54": -1.86, "Al57": 1.62, "Al65": 1.61, "Br66": -0.79}, "work_function_eV": 5.07, "dipole_e_Å": -0.02, "other_bonds_since_the_reactants": "Ni51–Al65, Al57–Al65 and Al64–Al65 formed, and Ni55–Al65, Al62–Al65 and Al63–Al65 parted"}, {"state": "the surface after the step", "is": "a minimum", "bonded_neighbours_Å": {"Ni52": "Al42 2.38, Al44 2.38, Al63 2.48, Al58 2.48, Al60 2.48, Al57 2.48", "Ni54": "Al44 2.38, Al46 2.38, Al60 2.48, Al57 2.48, Al59 2.48, Al62 2.48", "Al57": "Ni49 2.48, Ni51 2.48, Ni54 2.48, Ni52 2.48, Ni38 2.56, Ni36 2.56, Al59 2.86, Al63 2.86, Al41 2.91, Al44 2.91"}, "bader_charges_e": {"Ni52": -1.8, "Ni54": -1.81, "Al57": 1.51}, "work_function_eV": 4.87, "dipole_e_Å": 0.08}, {"state": "the leaving gas", "is": "a molecule of AlBr", "lengths_Å": {"Al65–Br66": 2.31}, "bonded_neighbours_Å": {"Al65": "Br66 2.31", "Br66": "Al65 2.31"}, "bader_charges_e": {"Al65": 0.82, "Br66": -0.82}, "homo_lumo_gap_eV": {"r²SCAN+rVV10": 3.83}}]}, "structures": {"about": "Positions in Å of the reacting groups and the atoms that hold them, with the vacuum along +z. The minima and saddles are r²SCAN+rVV10's. The slab is periodic in its plane, so two bonded atoms may be printed a cell apart.", "the path's start": "Ni49 2.86 4.04 12.03; Ni51 5.71 4.04 12.04; Ni52 2.84 8.12 11.97; Ni54 5.74 8.12 11.97; Al57 4.29 6.05 12.04; Al64 4.29 1.93 12.08; Al65 4.28 3.97 13.90; Br66 4.28 7.72 14.02", "the saddle": "Ni49 2.86 3.99 11.98; Ni51 5.68 4.01 12.04; Ni52 2.84 8.07 12.02; Ni54 5.80 8.09 11.90; Al57 4.32 6.07 12.03; Al64 4.28 1.91 12.09; Al65 4.20 4.08 13.90; Br66 3.78 7.07 14.29", "the path's end": "Ni49 2.89 4.04 12.01; Ni51 5.69 4.04 12.01; Ni52 2.84 8.11 11.93; Ni54 5.74 8.11 11.93; Al57 4.29 6.15 12.08; Al64 4.29 1.93 12.08; Al65 4.29 4.04 13.88; Br66 4.29 4.12 16.11"}, "run_times": ["search for an adatom's site with the learned potential PET-MAD and D3(BJ), 2 runs (66 atoms): 170 to 236 s each on 16 vCPUs (AMD EPYC).", "r²SCAN+rVV10 relaxation, with the learned potential PET-MAD choosing the steps, 6 runs (64 to 66 atoms): 70 to 346 s each on 16 vCPUs (AMD EPYC, Intel Xeon).", "r²SCAN+rVV10 single point, with a search for lower electronic states, 9 runs (64 to 66 atoms): 281 to 1,145 s each on 16 vCPUs (AMD EPYC, Intel Xeon).", "r²SCAN+rVV10 relaxations of a molecule in the DFT code, from several shapes and spins (2 atoms): 17 s on 8 vCPUs (AMD EPYC).", "search for the step's paths with the learned potential PET-MAD and D3(BJ) (66 atoms): 1,200 s on 16 vCPUs (AMD EPYC).", "starts for a second search with the learned potential PET-MAD and D3(BJ) (66 atoms): 348 s on 8 vCPUs (AMD EPYC).", "searches for saddles and their ends with a learned potential, and not DFT, 6 runs (66 atoms): 9 to 35 s each on one shared H100.", "single points on a second search's paths with the learned potential PET-MAD and D3(BJ) (66 atoms): 33 s on 4 vCPUs (AMD EPYC).", "r²SCAN+rVV10 search for saddles and their ends in the DFT code, with the learned potential PET-MAD choosing the steps (66 atoms): 10,174 s on 16 vCPUs (Intel Xeon).", "r²SCAN+rVV10 relaxation of a molecule in the DFT code, with the learned potential PET-MAD choosing the steps, 2 runs (2 atoms): 17 to 48 s each on 8 vCPUs (AMD EPYC, Intel Xeon).", "r²SCAN+rVV10 single point of a molecule in the DFT code, with a search for lower electronic states, 2 runs (2 atoms): 30 to 87 s each on 8 vCPUs (AMD EPYC, Intel Xeon).", "rev-vdW-DF2 single point of a molecule in the DFT code, with a search for lower electronic states (2 atoms): 17 s on 8 vCPUs (AMD EPYC 9755).", "RPBE single point of a molecule in the DFT code, with a search for lower electronic states (2 atoms): 14 s on 8 vCPUs (AMD EPYC 9755).", "rev-vdW-DF2 single point, with a search for lower electronic states, 2 runs (66 atoms): 142 to 159 s each on 16 vCPUs (AMD EPYC).", "RPBE single point, with a search for lower electronic states, 2 runs (66 atoms): 129 to 480 s each on 16 vCPUs (AMD EPYC, AMD EPYC 9755).", "rev-vdW-DF2 single points on 3 structures in the DFT code, with a search for lower electronic states (66 atoms): 857 s on 16 vCPUs (AMD EPYC 9755).", "RPBE single points on 3 structures in the DFT code, with a search for lower electronic states (66 atoms): 828 s on 16 vCPUs (Intel Xeon).", "r²SCAN+rVV10 force constants by finite differences in the DFT code, 4 runs (64 to 66 atoms): 569 to 2,346 s each on 16 vCPUs (AMD EPYC, Intel Xeon).", "r²SCAN+rVV10 force constants by finite differences in the DFT code (2 atoms): 60 s on 8 vCPUs (AMD EPYC 9755).", "relaxations with a learned potential, and not DFT (66 atoms): 1 s on one shared H100.", "r²SCAN+rVV10 rough relaxation of a proposed minimum in the DFT code, with the learned potential PET-MAD choosing the steps, 2 runs (66 atoms): 485 to 496 s each on 16 vCPUs (AMD EPYC 9755).", "r²SCAN+rVV10 rough relaxation of a proposed saddle across its mode in the DFT code, with the learned potential PET-MAD choosing the steps, 2 runs (66 atoms): 423 to 438 s each on 16 vCPUs (Intel Xeon 6975P-C)."]}